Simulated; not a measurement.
{"formula": "TlCoMnS3", "space_group": "P2_1/m", "property": "band gap", "method": {"name": "HSE06, without phonons or spin–orbit coupling", "program": "dft", "known_error": "In our tests on 44 magnetic insulators of 3d metals, HSE06 missed the measured gap, mostly an edge of absorption, by 0.7 eV on average, and was usually too wide."}, "notes": ["Spin–orbit coupling, which is left out, may narrow or close this gap.", "In our tests on 202 insulators with thallium, it took 0.15 eV off the gap in the median, and up to 1.0.", "HSE06's band edges were sought on its k-mesh, at points where the ground state's bands lie at or near their edges, and where its own levels pointed to a narrower gap. So a place that symmetry doesn't fix is usually taken from those bands, and is only rough.", "HSE06 can open a false gap in a magnetic chalcogenide, pnictide or intermetallic compound of V, Cr, Fe, Co or Ni that is really a metal, or make a real gap far too wide: in one of our tests three times the measured one.", "HSE06 with spin–orbit coupling isn't set up here for magnets.", "Coordinates of k are in the reciprocal axes of the conventional cell.", "The remaining notes are on the crystal's structure and ground state.", "The ground state's two gaps alone don't show whether spin–orbit coupling has inverted the bands.", "r²SCAN's large moments can open a gap in a chalcogenide or pnictide of Fe, Co or Ni that is really a metal, as FeSe is, though a real gap may also be over twice as wide.", "r²SCAN can choose the wrong magnetic order, or give one to a crystal that really has none."], "caution": "The crystal's structure or ground state is in some doubt; see the notes after the results.", "structure": {"cell": {"a": 7.28, "b": 3.504, "c": 10.87, "beta": 105.1}, "sites": [["Tl", "2e", -0.01, 0.25, 0.2026], ["Co", "2e", 0.4929, 0.25, 0.9006], ["Mn", "2e", 0.5203, 0.25, 0.3771], ["S", "2e", 0.3172, 0.25, 0.6974], ["S", "2e", 0.3071, 0.25, 0.0378], ["S", "2e", 0.6931, 0.25, 0.6053]], "relaxed_in": "r²SCAN", "starting_structure": "a calculated one from the Alexandria database"}, "values": {"band_gap_eV": 0.77, "gap_type": "indirect", "valence_top_at": "zone-boundary point k = (0, 0, 0.5)", "conduction_bottom_at": "zone-boundary point k = (0.5, 0.5, 0)", "least_direct_gap_eV": 1.32, "least_direct_gap_at": "near k = (0, 0.2, 0)", "band_gap_with_spin_orbit_eV": null}, "ground_state": {"method": "r²SCAN", "program": "dft", "energy_above_hull_meV_per_atom": 56, "band_gap_eV": 0.1, "band_gap_with_spin_orbit_eV": 0.06, "magnetic_order": "antiferromagnetic"}, "notes_on_the_results": {"notes": ["The remaining notes are on the crystal's structure and ground state.", "The crystal's relaxation moved far from the starting structure."]}, "run_times": {"this_property": ["HSE06 single point with band energies, 3 runs (12 atoms, 30 k-points, spin-polarised): from 51 s (bands at 1 k-point) to 1.8 min (bands at 10 k-points) on 16 vCPUs (Intel Xeon), summing to 3.7 min.", "PBEsol+U single point, 2 runs (12 atoms, 12 k-points, spin-polarised): 13 s each on 4 vCPUs (Intel Xeon).", "PBEsol+U search for the lowest filling of the orbitals (12 atoms, 12 k-points, spin-polarised, light settings): 46 s on 4 vCPUs (Intel Xeon).", "Together these used 64 vCPU-minutes."]}}